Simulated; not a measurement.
{"formula": "Fe2Pd9Sb", "space_group": "P4/mmm", "property": "Mössbauer parameters", "of": {"nucleus": "121Sb"}, "method": {"name": "r²SCAN", "program": "dft", "known_error": "In our tests its isomer shifts missed 16 measured ones by 0.5 mm/s on average, and its quadrupole couplings missed 83 measured ones of various elements, three of them Sb's, by 10% in the median."}, "notes": ["The parameters are for atoms at rest. Velocities are for the γ ray of 37.13 keV. The coupling is eQVzz, for the ground level's tabulated quadrupole moment Q of −543 mb (Stone, IAEA, INDC(NDS)-0833, 2021).", "The hyperfine field rests on the calculated magnetic order, leaves out its orbital and dipolar parts, and isn't given as a value. At Sb in Pd₂MnSb it was 15% too large (Phys. Rev. C 13, OSTI 7362589).", "The isomer shift is against InSb, from the density at the nucleus by a straight line that is fitted to the measured shifts of 16 sites. In our tests that line put InSb itself at +0.47 mm/s, and not at zero. How well it ranks similar crystals hasn't been tested.", "Spin–orbit coupling is left out, which can move the gradients at and beside Sb. In our tests it moved some heavy elements' by next to nothing, and Bi's in Bi₂Se₃ by over half.", "The gradients are those of the magnetic state, whose order, uneven filling of the orbitals or slight distortion can give a site a gradient or an asymmetry that the structure's symmetry forbids.", "The remaining notes are on the crystal's structure and ground state.", "r²SCAN puts the magnetic metals Cr, Fe and Co too low in energy beside many of their compounds, so one that has been made can seem unstable, most of all where that element is among its competing phases.", "r²SCAN can give a metal moments that are too large, or that the real one lacks, and can choose the wrong order."], "values": {"sites": {"Sb": {"isomer_shift_mm_per_s": 0.63, "quadrupole_coupling_mm_per_s": -0.74, "Vzz_1e21_V_per_m2": 1.69, "asymmetry": 0, "Vzz_axis": "along c", "contact_hyperfine_field_T": null}}}, "structure": {"cell": {"a": 3.924, "c": 11.705}, "sites": [["Fe", "2g", 0, 0, 0.34], ["Pd", "1c", 0.5, 0.5, 0], ["Pd", "2e", 0, 0.5, 0.5], ["Pd", "2h", 0.5, 0.5, 0.3378], ["Pd", "4i", 0, 0.5, 0.1765], ["Sb", "1a", 0, 0, 0]], "relaxed_in": "r²SCAN", "starting_structure": "a calculated one from the Alexandria database"}, "ground_state": {"method": "r²SCAN", "program": "dft", "energy_above_hull_meV_per_atom": 26, "magnetic_order": "antiferromagnetic"}, "notes_on_the_results": {"notes": ["At Sb the calculation gives a contact hyperfine field of zero.", "By Löwdin's projections, Sb's valence shell holds 1.62 s and 3.17 p electrons, of which the p orbital along the axis of Vzz holds 1.06 electrons, and the two across it 1.05 each on average. These counts move charge from anions to cations, so they compare only between sites with like neighbours, and to about 0.03 electron. In our tests an imbalance of under 0.2 electron followed the gradient poorly. In a few test crystals an s electron was worth about −19 mm/s of shift, and a p electron +1."]}, "run_times": {"this_property": ["r²SCAN single point with electric field gradients, 2 runs (24 atoms, spin-polarised): 43 s (324 k-points) and 82 s (512 k-points) on 16 vCPUs (AMD EPYC).", "r²SCAN single point (24 atoms, 324 k-points, spin-polarised): 83 s on 16 vCPUs (AMD EPYC).", "Together these used 55 vCPU-minutes."]}}